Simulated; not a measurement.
{"title": "Selective deposition: binding and first reactions of triazole [1,2,4-triazole] on bare W(110)", "notation": "A star marks what is bound to the surface.", "series": [{"series": "Selective deposition: triazole [1,2,4-triazole] on each surface", "what_changes": "the surface"}, {"series": "Selective deposition: each inhibitor on bare W(110)", "what_changes": "the inhibitor"}], "method": {"slab": "The slab was cut from the bulk crystal, with 4 atomic layers. The lowest 2 are held at the bulk's places. For this record DFT relaxed all but the 32 held atoms of the slab's 64 (W₆₄), in a periodic cell of 10.95 by 10.95 Å at 109° (1.13 nm²) that is 25 Å high.", "dft": "Plane-wave PAW DFT, with a cutoff of 510 eV (around which the plane waves fade out), a 3×3 mesh of k-points centred on Γ, Gaussian smearing of 0.2 eV and a dipole correction. Each gas is one molecule in a box, at the same cutoff. Structures were converged on r²SCAN+rVV10's own forces, to 0.03 eV/Å unless a doubt says otherwise, by our optimiser, in which a learned potential only chooses the next point. Each energy is then a single point with a search for lower electronic states, magnetic ones included. The values in optB88-vdW, rev-vdW-DF2 and RPBE are such single points on r²SCAN+rVV10's structures, and not those methods' own minima or saddles. RPBE has no dispersion term, so can put a state that dispersion binds, as it does a large adsorbed molecule, far too high.", "search_for_poses": "Poses of the whole molecule were proposed by the learned potential PET-MAD-S 1.6.0 and another learned potential, from 240 starts and by brief heating. DFT relaxed 6 of the lowest. The bound state is the lowest that stayed whole, of those and of the reactions' own starts, and a lower one may exist.", "search_for_reactions": "The sorts of reaction were chosen by rule, from the molecule's groups and the face's sites. Each was searched with the potential PET-MAD (PET-MAD-S 1.6, learned from r²SCAN without spin), with D3(BJ) added, from many docked starts at a few sites of each kind and from the lowest poses, by climbing from half-made bonds and by driving them. DFT followed the likeliest paths of the likeliest sorts, going by their tops and by how firmly their products are held. A product is its own path's, and a lower one may lie at another site. A saddle has a negative curvature in DFT, and was followed down on both sides. No barrier was searched for between the gas, the bound state and a path's own start. A lower path, or another reaction altogether, may exist.", "warnings": "The optimiser's points go through the program's interface for dynamics, which can warn of a trajectory's energy whenever the search jumps to an unrelated structure. A real change of electronic state at a given structure shows against its single point, and is then listed as a doubt.", "states": "All of these are r²SCAN+rVV10's, unless a key names another method. An atom's number is its place in the cell, and a bonded neighbour is any atom within about 1.3 times the sum of the covalent radii, which at a saddle can be a mere contact. Energies count from the surface before the step, with any arriving gas far away. An imaginary wavenumber is from DFT's curvature along a direction that the optimiser's model gave, so its size is a lower limit. Where a molecule has no bound empty level, its LUMO is a state of its box. A d band's centre is taken from 10 eV below the Fermi level to 5 eV above. The dipole is the whole cell's, and is positive where its positive end is on top. Positions are those of the molecule and the atoms that hold it, with the vacuum along +z."}, "known_errors": ["This method's transition states missed our check against measurements: r²SCAN+rVV10 put 18 of 19, mostly of small molecules on silicon and metals, lower against the gas than experiments do, and was off by 0.38 eV on average (76% of their mean size, or 3.7 decades in a rate at 250 °C), and rev-vdW-DF2 by 0.30 eV (59%). A second check judged r²SCAN+rVV10's mean errors by pass marks that we fixed beforehand. Its measurements are mostly of small molecules, and its desorptions mostly of weakly bound ones, near 200 K. The 55 free-energy barriers to desorption from metals were 22% off, mostly too high, which passes, but is no better than guessing one value for all (rev-vdW-DF2 was 30% off, mostly too low, and misses). Without Au and Ag r²SCAN+rVV10's error is 32%, which would miss. The 31 on bare oxides and graphite were 18% off, which passes (rev-vdW-DF2 was 29% off, and misses). The 20 prefactors of desorption were 1.5 decades off, mostly too high, which only just passes, but is no better than guessing one value for all. The 16 free-energy barriers to a first reaction on metals were 26% off, mostly too low, which misses (rev-vdW-DF2 was 26% off, mostly too low, and misses). The 14 free-energy barriers to a layer's decomposition on metals were 51% off, mostly too high, which misses, and is no better than guessing one value for all (rev-vdW-DF2 was 50% off, and misses). The worst was four times too high, in a perfect layer that left its fragments no free site, and 3 more layers gave no value. The 10 chances that a precursor reacts at a collision were 4.2 decades off, too high in 8, which misses, and is no better than guessing one value for all (rev-vdW-DF2 was 4.0 decades off, too high in 8, and misses). About half of those references are our estimates from the dose that saturates a face, whereas the calculation is for its best site. The 12 chances that H₂ or CH₄ reacts at a collision with a metal were 1.6 decades off, too high in 12, which passes (rev-vdW-DF2 was 1.0 decades off, too high in 10, and passes). The 43 full layers' densities were 27% off, which misses. On metals the outcome was right for 42 of 43 molecules that react on heating, and 18 of 27 that leave whole, which misses. Another 5 of its slowest cases hadn't ended. No rate was checked for a precursor of Mo, Ru or Hf, on a native oxide, or for any precursor on a layer.", "In r²SCAN+rVV10, 39 bound states moved by 0.02 eV on average (1% of the binding), and by 0.2 eV at most. The tops of 34 fastest reactions moved by 0.11 eV (11% of the barrier): four were lower by 0.1 to 0.5 eV, and three were higher, the worst by 0.8 and 1.2 eV. Once a slower reaction's top fell by 0.5 eV, which made it the fastest. Both searches share their potentials and their rules for sites, so they can miss the same path.", "Outside the rates, energies are electronic ones, extrapolated to no smearing, with no zero-point, thermal or entropy terms and no spin–orbit coupling. They hold for this slab and coverage, and the slab's size wasn't varied for this case.", "The face is one ideal slab, without steps, defects or impurities other than any that its description names, and it carries one such molecule in each cell.", "These are calculated steps on ideal slabs, and no forecast of whether or where a film grows, even where the methods agree. A rule that we built on such steps called 22 of 50 published cases of selective deposition rightly (44%), where always saying “no selectivity” gets 25."], "binding": {"value": {"quantity": "adsorption energy, which is negative where it binds. With its sign turned it's the barrier to desorption, if none lies in the way of adsorption", "eV": {"r²SCAN+rVV10": -2.57, "optB88-vdW": -2.04, "rev-vdW-DF2": -2.18, "RPBE": -0.84}, "agreement": "The slab's 3 methods with dispersion agree on the sign, and span 0.53 eV, or 21% of r²SCAN+rVV10's value. RPBE, without dispersion, has the same sign as r²SCAN+rVV10."}, "relaxed_poses_above_the_lowest_in_r²SCAN+rVV10_eV": "0.00, 0.04, 0.04, 0.38, 1.00, 1.01. These are the relaxations' own energies, before any search for a lower magnetic state.", "held_by": "3 bonds between its N and the face's W and 5 bonds between its C and the face's W", "shortest_distances_Å": {"its N to the face's W": 2.11, "its C to the face's W": 2.38}, "its_most_stretched_bond": "C–N, by 11%", "states": {"the surface alone": {"bonded_neighbours_Å": {"W57": "10 W at 2.68 to 3.16", "W61": "10 W at 2.68 to 3.16"}, "bader_charges_e": {"W57": -0.06, "W61": -0.06}, "work_function_eV": 4.99, "d_band_centres_from_the_fermi_level_eV": {"W57": -0.2, "W61": -0.2}, "dipole_e_Å": 0.06}, "the free molecule": {"bonded_neighbours_Å": {"N66": "C67 1.32, C65 1.36", "N69": "C65 1.32, N68 1.35"}, "bader_charges_e": {"N66": -1.18, "N69": -0.7}, "homo_lumo_gap_eV": {"r²SCAN+rVV10": 6.06}}, "the bound molecule": {"bonded_neighbours_Å": {"W57": "N69 2.15, C65 2.59, 10 W at 2.71 to 3.21", "W61": "N66 2.11, C67 2.43, C65 2.49, 10 W at 2.70 to 3.30", "N66": "C65 1.37, C67 1.43, W61 2.11", "N69": "C65 1.39, N68 1.46, W57 2.15"}, "bader_charges_e": {"W57": 0.33, "W61": 0.38, "N66": -1.12, "N69": -0.78, "sum over the atoms from the gas": -1.19}, "work_function_eV": 4.28, "dipole_e_Å": 0.5}}, "vibrations": {"method": "r²SCAN+rVV10, harmonic, with imaginary wavenumbers written as negative", "moving_atoms": "C2H3N3", "zero_point_energy_less_the_reactants_eV": -0.05, "wavenumbers_per_cm": [3440, 3183, 2953, 1337, 1296, 1214, 1188, 1092, 1056, 993, 922, 879, 853, 833, 772, 770, 546, 479, 411, 358, 265, 207, 172, 140]}, "positions_Å": "W57 -1.87 5.18 12.77; W60 -0.95 2.54 12.70; W61 0.98 5.21 12.75; W64 1.83 2.58 12.66; C65 -0.35 5.50 14.84; N66 0.89 4.93 14.84; C67 0.68 3.56 14.50; N68 -0.78 3.29 14.73; N69 -1.42 4.61 14.79; H70 -0.50 6.48 15.26; H71 1.33 2.87 15.06; H72 -0.98 2.78 15.58"}, "reactions": [{"sort": "scission of one of its C–H bonds", "equation": "triazole → C₂H₂N₃* + H*, by C–H scission", "reacting_bonds": {"where_the_path's_search_began": "at a C bonded to one H and two N, over one W atom", "bonds_to_break": ["C65–H70"], "pairs_that_the_search_drew_together": ["H70–W49", "C65–W49"]}, "outcome": "No barrier was found along this path. DFT followed it downhill to the reacted state. It starts 1.60 eV below the reactants apart, with the gas's nearest atom 1.9 Å from one of the surface's. That took a rough scan of the bonds' lengths out of a shallow minimum, which rose by no more than 0.02 eV.", "doubts": ["Some of these results are doubtful; see the notes after them."], "values": [{"quantity": "reaction energy with all the products on the surface, from the reactants apart", "eV": {"r²SCAN+rVV10": -2.93, "optB88-vdW": -2.32, "rev-vdW-DF2": -2.45, "RPBE": -1.33}, "agreement": "The slab's 3 methods with dispersion agree on the sign, and span 0.61 eV, or 21% of r²SCAN+rVV10's value. RPBE, without dispersion, has the same sign as r²SCAN+rVV10."}], "states": [{"state": "the path's start", "is": "a minimum", "energy_eV": -1.6, "lengths_Å": {"C65–H70": 1.26, "H70–W49": 1.88, "C65–W49": 2.23}, "bonded_neighbours_Å": {"W49": "H70 1.88, C65 2.23, 10 W at 2.69 to 3.25", "C65": "H70 1.26, N66 1.42, N69 1.45, W49 2.23, W61 2.53, W64 2.57", "H70": "C65 1.26, W49 1.88"}, "bader_charges_e": {"W49": 0.18, "C65": 0.26, "H70": -0.07, "sum over the atoms from the gas": -0.92}, "work_function_eV": 4.21, "dipole_e_Å": 0.54, "other_bonds_since_the_reactants": "W52–N69, W61–C65, W64–C65 and W64–N69 formed"}, {"state": "the path's end", "is": "a minimum", "energy_eV": -2.93, "lengths_Å": {"C65–H70": 3.51, "H70–W49": 2.02, "C65–W49": 2.38}, "bonded_neighbours_Å": {"W49": "H70 2.02, C65 2.38, N69 2.41, 10 W at 2.70 to 3.28", "C65": "N66 1.39, N69 1.46, W61 2.18, W49 2.38, W64 2.40", "H70": "W53 1.92, W49 2.02, W54 2.05"}, "bader_charges_e": {"W49": 0.32, "C65": 0.15, "H70": -0.49, "sum over the atoms from the gas": -1.47}, "work_function_eV": 3.98, "dipole_e_Å": 0.68, "other_bonds_since_the_reactants": "W49–N69, W52–N69, W53–H70, W54–H70, W61–C65, W64–C65 and W64–N69 formed"}], "positions_Å": {"the path's end": "W49 3.66 5.23 12.69; W52 4.57 2.57 12.67; W53 6.42 5.17 12.65; W54 5.47 7.76 12.65; W61 0.94 5.15 12.71; W64 1.79 2.54 12.67; C65 2.17 4.28 14.28; N66 1.84 4.50 15.60; C67 2.71 3.85 16.32; N68 3.63 3.20 15.57; N69 3.34 3.41 14.24; H70 5.15 6.07 13.77; H71 2.74 3.82 17.40; H72 4.40 2.60 15.82"}, "notes_on_the_results": {"doubts": ["Its path starts from a shallow minimum 0.97 eV above the bound molecule in r²SCAN+rVV10, so a molecule that has settled needs at least that much."]}}, {"sort": "scission of its N–N bond", "equation": "triazole → C₂H₃N₃*, with its ring open", "reacting_bonds": {"where_the_path's_search_began": "with the molecule's N brought to a W atom bonded to ten W, and its N to a W atom bonded to ten W", "bonds_to_break": ["N68–N69"], "pairs_that_the_search_drew_together": ["N68–W55", "N69–W56"]}, "outcome": "One saddle was found on the path. The product has a lower form, which a learned potential found and DFT relaxed, and the way to it wasn't calculated. The reaction energy is that form's.", "values": [{"quantity": "barrier, from the bound molecule to the highest saddle", "eV": {"r²SCAN+rVV10": 0.34, "optB88-vdW": 0.19, "rev-vdW-DF2": 0.22, "RPBE": 0.36}, "agreement": "The slab's 3 methods with dispersion span 0.15 eV, or 44% of r²SCAN+rVV10's value."}, {"quantity": "energy of the highest saddle, from the reactants apart", "eV": {"r²SCAN+rVV10": -2.23, "optB88-vdW": -1.86, "rev-vdW-DF2": -1.96, "RPBE": -0.47}, "agreement": "The slab's 3 methods with dispersion agree on the sign, and span 0.37 eV, or 17% of r²SCAN+rVV10's value. RPBE, without dispersion, has the same sign as r²SCAN+rVV10."}, {"quantity": "reaction energy with all the products on the surface, from the reactants apart", "eV": {"r²SCAN+rVV10": -5.13, "optB88-vdW": -4.44, "rev-vdW-DF2": -4.56, "RPBE": -3.09}, "agreement": "The slab's 3 methods with dispersion agree on the sign, and span 0.69 eV, or 13% of r²SCAN+rVV10's value. RPBE, without dispersion, has the same sign as r²SCAN+rVV10."}], "states": [{"state": "the saddle", "is": "a saddle", "energy_eV": -2.23, "lengths_Å": {"N68–N69": 1.9, "N68–W55": 2.1, "N69–W56": 2.1}, "imaginary_wavenumber_per_cm": 447, "bonded_neighbours_Å": {"W55": "N68 2.10, 10 W at 2.64 to 3.24", "W56": "N69 2.10, N66 2.17, C65 2.11, 10 W at 2.64 to 3.33", "N68": "H72 1.02, C67 1.44, W55 2.10", "N69": "C65 1.40, W56 2.10, W60 2.31"}, "bader_charges_e": {"W55": 0.35, "W56": 0.51, "N68": -1.0, "N69": -0.99, "sum over the atoms from the gas": -1.74}, "work_function_eV": 4.24, "dipole_e_Å": 0.52, "other_bonds_since_the_reactants": "W51–C67, W52–N66, W56–C65, W56–N66 and W60–N69 formed"}, {"state": "the settled product", "bonded_neighbours_Å": {"W55": "N69 2.09, N68 2.18, 10 W at 2.64 to 3.32", "W56": "N66 2.10, C67 2.34, C65 2.54, 10 W at 2.61 to 3.33", "N68": "H72 1.02, C67 1.42, W51 2.11, W55 2.18", "N69": "C65 1.39, W55 2.09, W59 2.10, W60 2.24"}, "bader_charges_e": {"W55": 0.58, "W56": 0.39, "N68": -1.28, "N69": -1.37}, "work_function_eV": 4.4, "dipole_e_Å": 0.42}]}, {"sort": "scission of its N–H bond", "equation": "triazole → C₂H₂N₃* + H*, by N–H scission", "reacting_bonds": {"where_the_path's_search_began": "with the molecule's H brought to a W atom bonded to ten W, and its N to a W atom bonded to ten W", "bonds_to_break": ["N68–H72"], "pairs_that_the_search_drew_together": ["H72–W60", "N69–W57"]}, "outcome": "One saddle was found on the path. The product has a lower form, which a learned potential found and DFT relaxed, and the way to it wasn't calculated. The reaction energy is that form's.", "values": [{"quantity": "barrier, from the bound molecule to the highest saddle", "eV": {"r²SCAN+rVV10": 1.23, "optB88-vdW": 1.2, "rev-vdW-DF2": 1.17, "RPBE": 1.15}, "agreement": "The slab's 3 methods with dispersion span 0.06 eV, or 5% of r²SCAN+rVV10's value."}, {"quantity": "energy of the highest saddle, from the reactants apart", "eV": {"r²SCAN+rVV10": -1.34, "optB88-vdW": -0.84, "rev-vdW-DF2": -1.01, "RPBE": 0.32}, "agreement": "The slab's 3 methods with dispersion agree on the sign, and span 0.50 eV, or 37% of r²SCAN+rVV10's value. RPBE, without dispersion, has the opposite sign to r²SCAN+rVV10."}, {"quantity": "reaction energy with all the products on the surface, from the reactants apart", "eV": {"r²SCAN+rVV10": -2.97, "optB88-vdW": -2.36, "rev-vdW-DF2": -2.51, "RPBE": -1.15}, "agreement": "The slab's 3 methods with dispersion agree on the sign, and span 0.61 eV, or 21% of r²SCAN+rVV10's value. RPBE, without dispersion, has the same sign as r²SCAN+rVV10."}], "states": [{"state": "the saddle", "is": "a saddle", "energy_eV": -1.34, "lengths_Å": {"N68–H72": 1.35, "H72–W60": 1.88, "N69–W57": 2.16}, "imaginary_wavenumber_per_cm": 1383, "bonded_neighbours_Å": {"W57": "N69 2.16, C65 2.54, 10 W at 2.69 to 3.22", "W60": "H72 1.88, N68 2.31, C67 2.44, 10 W at 2.72 to 3.23", "N68": "H72 1.35, C67 1.44, N69 1.44, W60 2.31", "N69": "C65 1.38, N68 1.44, W57 2.16", "H72": "N68 1.35, W60 1.88"}, "bader_charges_e": {"W57": 0.32, "W60": 0.23, "N68": -0.67, "N69": -0.79, "H72": 0.06, "sum over the atoms from the gas": -1.23}, "work_function_eV": 4.7, "dipole_e_Å": 0.24, "other_bonds_since_the_reactants": "W57–C65, W60–C67, W61–C65, W61–N66, W61–C67 and W64–C67 formed"}, {"state": "the settled product", "bonded_neighbours_Å": {"W57": "N69 2.17, C65 2.61, 10 W at 2.69 to 3.23", "W60": "N68 2.05, C67 2.58, 10 W at 2.70 to 3.36", "N68": "N69 1.42, C67 1.44, W60 2.05", "N69": "C65 1.36, N68 1.42, W57 2.17", "H72": "W55 1.92, W51 2.02, W56 2.05"}, "bader_charges_e": {"W57": 0.33, "W60": 0.36, "N68": -0.74, "N69": -0.78, "H72": -0.5}, "work_function_eV": 4.7, "dipole_e_Å": 0.24}]}], "rates": {"about": "Rates are by transition-state theory, from each named method's energies on r²SCAN+rVV10's structures, with a value for each temperature. The spread is the range of the methods' logarithms. rev-vdW-DF2 and optB88-vdW are close kin, so their agreement shows little. Gases are ideal, with their translation, rigid rotation, symmetry number and spin. Calculated vibrations are r²SCAN+rVV10's harmonic ones, of the whole molecule and of the surface's light atoms that it engages. A small imaginary one counts as real, and any under 50 cm⁻¹ is raised to that. Estimated vibrations come from a rule of ours, which turns a gas's rigid motions into soft vibrations and is fitted to calculated ones, so their prefactors are only typical ones. On 919 calculated states, most of them outside that fit, it misses the free energy's thermal part by 12% on average (about 13-fold in a rate at 280 °C), and by far more with bulky ligands, so it's shifted to match a like calculated state where there is one. Every site is taken to cover 0.2 nm², to match the calculated one, to ignore its neighbours and to trap each molecule that strikes it while it's empty. Desorption follows from that by detailed balance. “At once” marks a constant over kT/h, about 10¹³ s⁻¹, where this theory fails and no spread is given. A reaction's rate is how fast an unreacted site is converted for good, if that were its only reaction. A product can fall back until its by-product leaves, or until a further step uses it up, which is assumed to take a second. Only the time that a site spends unreacted is counted, so a rate can exceed that step's. A reaction with no barrier, whose product lies below the bound molecule, is taken straight from the gas, with no wait as that molecule, so its rate is an upper limit. An H atom that splits off an arriving molecule on a metal is assumed not to return. The rate includes the wait for a molecule, so it can't exceed the collisions, and methods that all reach that limit may still differ on the barrier. Tunnelling, other conformers and a weakly bound molecule's free gliding are left out, so the spread isn't the whole error. These are single steps on an ideal face, and not rates of growth.", "celsius": [150, 250, 350, 450], "gas_pressure_Pa": 10, "log10_collisions_with_a_site_per_second": [4.5, 4.4, 4.4, 4.4], "the_whole_molecule": {"vibrations": "calculated", "entropy_of_adsorption_J_per_mol_K_at_250_C_and_1_bar": -201, "desorption": {"log10_prefactor_per_second_at_250_C": 18.7, "arrhenius_activation_energy_eV_at_250_C": {"r²SCAN+rVV10": 2.57, "rev-vdW-DF2": 2.17, "optB88-vdW": 2.04}, "log10_rate_constant_per_second": {"r²SCAN+rVV10": [-11.9, -6.0, -2.1, 0.8], "rev-vdW-DF2": [-7.2, -2.2, 1.2, 3.5], "optB88-vdW": [-5.6, -0.9, 2.2, 4.5], "spread": [6.3, 5.1, 4.3, 3.7]}}, "log10_share_of_sites_taken_if_it_did_not_react": {"r²SCAN+rVV10": [0.0, 0.0, 0.0, 0.0], "rev-vdW-DF2": [0.0, 0.0, 0.0, -0.1], "optB88-vdW": [0.0, 0.0, 0.0, -0.3], "spread": [0.0, 0.0, 0.0, 0.3]}}, "reactions": [{"equation": "triazole → C₂H₂N₃* + H*, by C–H scission", "note": "No barrier was found on the path to its product, so its rate is an upper limit.", "vibrations": "calculated", "log10_chance_that_a_colliding_molecule_reacts_before_it_leaves": {"r²SCAN+rVV10": [0.0, 0.0, 0.0, 0.0], "rev-vdW-DF2": [0.0, 0.0, 0.0, 0.0], "optB88-vdW": [0.0, 0.0, 0.0, 0.0], "spread": [0.0, 0.0, 0.0, 0.0]}, "log10_rate_per_site_per_second_if_it_were_the_only_reaction": {"r²SCAN+rVV10": [4.5, 4.4, 4.4, 4.4], "rev-vdW-DF2": [4.5, 4.4, 4.4, 4.4], "optB88-vdW": [4.5, 4.4, 4.4, 4.4], "spread": [0.0, 0.0, 0.0, 0.0]}}, {"equation": "triazole → C₂H₃N₃*, with its ring open", "vibrations": "calculated and estimated", "over_its_transition_state_from_the_bound_molecule": {"log10_prefactor_per_second_at_250_C": 14.5, "log10_rate_constant_per_second": {"r²SCAN+rVV10": [10.4, 11.2, 11.7, 12.1], "rev-vdW-DF2": [11.9, 12.4, 12.7, 13.0], "optB88-vdW": [12.2, 12.7, 13.0, "at once"], "spread": [1.8, 1.5, 1.3, null]}}, "log10_rate_per_site_per_second_if_it_were_the_only_reaction": {"r²SCAN+rVV10": [4.5, 4.4, 4.4, 4.4], "rev-vdW-DF2": [4.5, 4.4, 4.4, 4.4], "optB88-vdW": [4.5, 4.4, 4.4, 4.4], "spread": [0.0, 0.0, 0.0, 0.0]}}, {"equation": "triazole → C₂H₂N₃* + H*, by N–H scission", "vibrations": "calculated and estimated", "over_its_transition_state_from_the_bound_molecule": {"log10_prefactor_per_second_at_250_C": 14.5, "log10_rate_constant_per_second": {"r²SCAN+rVV10": [0.4, 3.1, 4.9, 6.3], "rev-vdW-DF2": [1.2, 3.8, 5.5, 6.8], "optB88-vdW": [0.8, 3.4, 5.2, 6.5], "spread": [0.8, 0.7, 0.6, 0.5]}}, "log10_rate_per_site_per_second_if_it_were_the_only_reaction": {"r²SCAN+rVV10": [0.4, 3.1, 4.3, 4.4], "rev-vdW-DF2": [1.2, 3.7, 4.4, 4.4], "optB88-vdW": [0.8, 3.3, 4.3, 4.4], "spread": [0.8, 0.6, 0.1, 0.0]}}]}, "run_times": ["placing of the adsorbate's starts, by geometry alone: 3 s on 4 vCPUs (AMD EPYC).", "relaxations with a learned potential, and not DFT, 2 runs (72 atoms): 2 to 25 s each on one shared H100.", "anneals by molecular dynamics, and relaxations with a learned potential, and not DFT, 4 runs (72 atoms): 20 to 66 s each on one shared H100.", "search for poses with the learned potential PET-MAD-S 1.6.0 and D3 (72 atoms): 610 s on 16 vCPUs (AMD EPYC).", "r²SCAN+rVV10 relaxation, with the learned potential PET-MAD choosing the steps, 10 runs (64 to 72 atoms): 85 to 886 s each on 16 vCPUs (AMD EPYC, Intel Xeon).", "r²SCAN+rVV10 single point, with a search for lower electronic states, 13 runs (64 to 72 atoms): 471 to 1,207 s each on 16 vCPUs (AMD EPYC, Intel Xeon).", "r²SCAN+rVV10 relaxation of a molecule in the DFT code, with the learned potential PET-MAD choosing the steps (8 atoms): 30 s on 8 vCPUs (AMD EPYC).", "r²SCAN+rVV10 single point of a molecule in the DFT code, with a search for lower electronic states (8 atoms): 32 s on 8 vCPUs (AMD EPYC).", "search for the step's paths with the learned potential PET-MAD and D3(BJ), 3 runs (72 atoms): 975 to 1,795 s each on 16 vCPUs (AMD EPYC).", "r²SCAN+rVV10 search for saddles and their ends in the DFT code, with the learned potential PET-MAD choosing the steps, 3 runs (72 atoms): 2,644 to 14,357 s each on 32 vCPUs (Intel Xeon).", "rev-vdW-DF2 single point, with a search for lower electronic states, 4 runs (64 to 72 atoms): 237 to 1,147 s each on 16 vCPUs (AMD EPYC, Intel Xeon).", "optB88-vdW single point, with a search for lower electronic states, 4 runs (64 to 72 atoms): 236 to 653 s each on 16 vCPUs (AMD EPYC, Intel Xeon).", "RPBE single point, with a search for lower electronic states, 4 runs (64 to 72 atoms): 229 to 778 s each on 16 vCPUs (AMD EPYC, Intel Xeon).", "rev-vdW-DF2 single point of a molecule in the DFT code, with a search for lower electronic states (8 atoms): 26 s on 8 vCPUs (Intel Xeon).", "optB88-vdW single point of a molecule in the DFT code, with a search for lower electronic states (8 atoms): 39 s on 8 vCPUs (Intel Xeon).", "RPBE single point of a molecule in the DFT code, with a search for lower electronic states (8 atoms): 28 s on 8 vCPUs (Intel Xeon).", "rev-vdW-DF2 single points on 3 structures in the DFT code, with a search for lower electronic states, 2 runs (72 atoms): 713 to 3,112 s each on 16 vCPUs (AMD EPYC, Intel Xeon).", "optB88-vdW single points on 3 structures in the DFT code, with a search for lower electronic states, 2 runs (72 atoms): 740 to 803 s each on 16 vCPUs (AMD EPYC).", "RPBE single points on 3 structures in the DFT code, with a search for lower electronic states, 2 runs (72 atoms): 708 to 737 s each on 16 vCPUs (AMD EPYC).", "rev-vdW-DF2 single points on 2 structures in the DFT code, with a search for lower electronic states (72 atoms): 1,405 s on 16 vCPUs (Intel Xeon).", "optB88-vdW single points on 2 structures in the DFT code, with a search for lower electronic states (72 atoms): 555 s on 16 vCPUs (AMD EPYC).", "RPBE single points on 2 structures in the DFT code, with a search for lower electronic states (72 atoms): 517 s on 16 vCPUs (AMD EPYC).", "r²SCAN+rVV10 force constants by finite differences in the DFT code, 4 runs (72 atoms): 910 to 2,193 s each on 16 vCPUs (AMD EPYC, Intel Xeon).", "r²SCAN+rVV10 force constants by finite differences in the DFT code (8 atoms): 228 s on 8 vCPUs (AMD EPYC)."]}